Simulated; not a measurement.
{"formula": "Mn2GeO4", "space_group": "Pnma", "property": "surface energy and band edges", "of": {"face": "(1 0 0)", "termination": "Mn, with 2 O at 0.59 Å beneath it as cut"}, "method": {"name": "r²SCAN+U (U = 1.7 eV on Mn) on a slab, with HSE06 for the band edges that are marked so", "program": "dft", "known_error": "Magnets with a gap are untested, and on ten faces of other crystals ionisation energies were on average 0.8 eV too low in r²SCAN and 0.4 eV off in HSE06, and up to 1.7 and 1.1 too low. No slab in those tests had a U."}, "notes": ["The slab was started in the crystal's magnetic order, and no other was tried at the face.", "The band edges are the crystal's own, and leave out the face's states in the gap.", "The moments are sizes, for each element's outermost atoms, however deep those lie. Each is within a sphere whose radius is about 0.4 of its atom's shortest bond, so a change in that bond at the face changes the value by that alone.", "The cut breaks 18.8 Mn–O (2.26 to 2.35 Å) bonds per nm², for the two new faces together.", "With a U, the d or f electrons at a face may have several states, and no other was sought.", "The slab is bare and stoichiometric. A learned potential (PET-OMat) chose its cut and starting positions, from which r²SCAN+U relaxed it, with its middle held. A reconstruction may have been missed.", "The remaining notes are on the crystal's structure and ground state.", "In our tests on oxides of divalent Mn or Ni, the gap in r²SCAN with a U was mostly too narrow, by up to 1.8 eV.", "r²SCAN+U can choose the wrong magnetic order, or give one to a crystal that really has none."], "structure": {"cell": {"a": 10.704, "b": 6.311, "c": 5.067}, "sites": [["Mn", "4a", 0, 0, 0], ["Mn", "4c", 0.2201, 0.25, 0.489], ["Ge", "4c", 0.4031, 0.25, 0.9341], ["O", "4c", 0.0537, 0.25, 0.7198], ["O", "4c", 0.4064, 0.25, 0.2775], ["O", "8d", 0.1652, 0.5295, 0.2743]], "relaxed_in": "r²SCAN+U (U = 1.7 eV on Mn)", "starting_structure": "a calculated one from the Materials Project", "slab": {"atoms": 56, "thickness_A": 21.4, "surface_cell": {"a": 5.07, "b": 6.31, "gamma": 90.0}}}, "values": {"surface_energy_J_per_m2": 0.81, "ionisation_energy_eV": 4.7, "electron_affinity_eV": 2.81, "ionisation_energy_hse06_eV": 5.3, "electron_affinity_hse06_eV": 2.41, "gap_at_face_eV": 1.59, "filled_surface_states_above_valence_top_eV": 0.29, "tensile_surface_stress_averaged_over_directions_N_per_m": -1.3, "outer_atoms_move_out_from_slab_middle_A": {"Mn": -0.36}, "moment_within_spheres_of_topmost_atoms_μB": {"Mn": 3.86}, "their_moment_within_spheres_in_the_crystal_μB": {"Mn": 4.23}}, "ground_state": {"method": "r²SCAN+U", "program": "dft", "energy_above_hull_meV_per_atom": 0, "magnetic_order": "antiferromagnetic"}, "run_times": {"this_property": ["The learned potential PET-OMat, first guess at the structure, which DFT may not use (28 atoms): 13 s on 4 vCPUs (AMD EPYC).", "The learned potential PET-OMat, screening and relaxations of candidate slabs, 4 runs: from 61 s (at most 96 atoms, 1 face) to 5.6 min (at most 96 atoms, 9 faces) on 16 vCPUs, summing to 13 min.", "r²SCAN+U relaxation in a fixed cell, 7 runs (spin-polarised, cell with vacuum): from 22 s (28 atoms, 12 k-points, 5 steps) to 4.0 min (84 atoms, 10 k-points, 8 steps) on 16 vCPUs (AMD EPYC), summing to 14 min.", "r²SCAN+U single point, 3 runs (28 atoms, spin-polarised): from 26 s (48 k-points) to 1.8 min (16 k-points, cell with vacuum) on 4 vCPUs, summing to 2.9 min.", "r²SCAN+U single point, 10 runs (spin-polarised): from 15 s (28 atoms, 32 k-points) to 3.4 min (84 atoms, 18 k-points, cell with vacuum) on 16 vCPUs, summing to 11 min.", "r²SCAN+U single point with band energies, 3 runs (bands at 22 k-points, spin-polarised, cell with vacuum): from 1.9 min (56 atoms, 16 k-points) to 6.1 min (84 atoms, 18 k-points) on 16 vCPUs (AMD EPYC), summing to 12 min.", "r²SCAN+U single point with band energies (28 atoms, 24 k-points, bands at 1 k-point, spin-polarised): 28 s on 4 vCPUs (AMD EPYC).", "HSE06 single point with band energies (28 atoms, 24 k-points, bands at 1 k-point, spin-polarised): 65 s on 16 vCPUs (AMD EPYC).", "HSE06 single point, 2 runs (spin-polarised, cell with vacuum): 59 s (28 atoms, 6 k-points) and 2.2 min (56 atoms, 3 k-points) on 16 vCPUs (AMD EPYC).", "Together these used 15 vCPU-hours.", "These runs were for 4 cuts of its faces together."]}}